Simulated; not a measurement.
{"formula": "Mg2Mo3O8", "space_group": "P6_3mc", "property": "point defect", "of": {"defect": "O vacancy", "site": ["O", "6c", 0.4875, 0.5125, 0.5806]}, "method": {"name": "HSE06 supercell at one k-point, with the atoms held where r²SCAN left them after a search in PBEsol, and corrected for its size", "program": "VASP 6.6.1, with our DFT code for the band gap and the permittivities, and pydefect 0.10.1 for the correction", "known_error": "Seven anion vacancies' levels were 0.5 eV from measured ones on average."}, "notes": ["Only the nearest neighbours are listed, so longer bonds may be left out.", "The remaining notes are on the crystal's structure and ground state.", "The gap in r²SCAN is typically 20 to 30% too narrow, by our tests."], "caution": "Some of these results are doubtful; see the notes after them.", "values": {"host_band_gap_eV": 2.98, "stable_charges": [2, 1, 0, -1], "transition_levels": [{"charges": "+2/+1", "above_valence_band_eV": 1.51, "below_conduction_band_eV": 1.47}, {"charges": "+1/0", "above_valence_band_eV": 1.66, "below_conduction_band_eV": 1.32}, {"charges": "0/-1", "above_valence_band_eV": 2.76, "below_conduction_band_eV": 0.22}]}, "structure": {"cell": {"a": 5.754, "c": 9.923}, "sites": [["Mg", "2b", "1/3", "2/3", 0], ["Mg", "2b", "1/3", "2/3", 0.4355], ["Mo", "6c", 0.1455, 0.8545, 0.6968], ["O", "2a", 0, 0, 0.0543], ["O", "2b", "1/3", "2/3", 0.8024], ["O", "6c", 0.1674, 0.8326, 0.3138], ["O", "6c", 0.4875, 0.5125, 0.5806]], "relaxed_in": "r²SCAN", "starting_structure": "a measured one from the Crystallography Open Database"}, "ground_state": {"method": "r²SCAN", "program": "our DFT code", "energy_above_hull_meV_per_atom": 0, "magnetic_order": "none"}, "notes_on_the_results": {"notes": ["Charges from +2 to −2 were calculated, in a supercell of 78 atoms whose images lie 9.9 Å apart. There, at one mean-value k-point, away from Γ, VASP relaxed 13 defect structures with PBEsol, and then, with r²SCAN, the best at each charge that the defect held. A relaxation stops, often at its first step in the second functional, once it is predicted to gain under 4 meV more in the first or 8 meV in the second, and that gain is counted. One that runs out of steps may have up to 50 meV left. The size correction (after Kumagai and Oba) uses a static permittivity of 6.8 to 13.8 by axis. Of three sites it is on the one that is lowest at a charge of +2, by 0.59 and 1.13 eV in PBEsol. Its other charges were started only there, and on another site its levels may differ. Of the four sites that O has, only three were calculated.", "VASP then ran HSE06 on four of the defect's structures and on the perfect cell, with the atoms held. Those are the states that were stable in r²SCAN or might become so, and the hybrid hasn't tested any other charge. The valence-band top is the perfect cell's highest level, moved by r²SCAN's step from its k-point to the true top, and the gap of 3.0 eV is HSE06's by our DFT code.", "As the Fermi level rises through the gap, the defect's charge goes from +2 to +1, then 0, then −1. (+2/+1) lies 1.51 eV above the valence-band top and 1.47 eV below the conduction-band bottom. (+1/0) lies 1.66 eV above the valence-band top and 1.32 eV below the conduction-band bottom. (0/−1) lies 2.76 eV above the valence-band top and 0.22 eV below the conduction-band bottom.", "Counting from the valence-band top, the study from r²SCAN's energies, in the same gap, has (+2/+1) at 1.38 eV; (+1/0) at 1.67 eV; (0/−1) at 2.61 eV.", "At a charge of +2, one Mg atom nearby moves 1.3 Å away from the site, and then has 6 O at 1.98 to 2.29 Å. At a charge of +1, with one unpaired electron and 68% of the atoms' spin on two Mo, one Mg atom nearby moves 1.3 Å away from the site, and then has 6 O at 1.97 to 2.32 Å. At a charge of 0, its 2 nearest Mg (at first 1.96 to 2.11 Å away) move about 0.05 Å inwards, and its 2 nearest Mo (at first 2.08 Å away) move by under 0.05 Å on average. At a charge of −1, with one unpaired electron and 66% of the atoms' spin on one Mo, its 2 nearest Mg (at first 1.96 to 2.11 Å away) move by up to 0.2 Å inwards, and its 2 nearest Mo (at first 2.08 Å away) move about 0.1 Å inwards.", "At a charge of −1, HSE06 leaves a force of 0.8 eV/Å, net of any in the perfect cell, on an atom, so that state might gain up to some tenths of an eV by relaxing.", "The charge +1 is stable by only 0.07 eV, which is within this method's error, so it may not be stable at all. In the study in r²SCAN, the last electron at a charge of −1 is bound hardly more deeply, if at all, than one that traps itself in the perfect crystal, which gains 0.42 eV with its self-interaction avoided. So it may belong or pass to the host, and that charge may not be stable. In such a compound of Mo, HSE06's gap may be too wide as well as too narrow, and the levels' depths err with it."]}, "run_times": {"this_property": ["Our DFT code, r²SCAN single point (26 atoms, 48 k-points): 14 s on 4 vCPUs (Intel Xeon).", "Our DFT code, HSE06 single point with band energies (26 atoms, 48 k-points, bands at 1 k-point): 59 s on 16 vCPUs (AMD EPYC).", "Our DFT code, r²SCAN single point with band energies (26 atoms, 75 k-points, bands at 4 k-points): 21 s on 4 vCPUs (Intel Xeon).", "Our DFT code, r²SCAN DFPT Γ-point phonons, permittivity and Born charges with their ground state (26 atoms, 75 k-points, further k-points of its own for the field's response): 3.0 min on 16 vCPUs (Intel Xeon).", "pydefect, finite-size charge corrections, 17 runs: 2 to 3 s each on 4 vCPUs, summing to 42 s.", "Its runs, timed or not, include those on the perfect crystal, and the semilocal search for the defect's structures."]}}